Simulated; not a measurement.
{"series": "Core levels after adsorption of H2 on the close-packed faces of bare metals", "what_changes": "the metal", "about": "These values are gathered from the members' own records, and the series may have further members that aren't given here. A pair of members is compared in the methods that have both. The methods disagree on it if two put it in opposite orders, each by more than any stated margin, and it's otherwise too close to tell if one is within that margin. Signs are counted likewise. A percentage is null where the mean size is within the margin. Agreement between methods doesn't show that they're right.", "quantities": [{"quantity": "shift from the substrate's own line, of a surface atom that the species has changed, in eV", "methods_and_checks": ["Plane-wave PAW DFT in VASP 6.6.1, as the difference of total energies with and without a core hole, corrected on a surface for the hole's periodic images. Each functional takes the same structure, which r²SCAN+rVV10 in our DFT code relaxed, mostly from a learned potential's proposal. Each element's binding energies are tied to one measured line, so the functionals' agreement on their size shows little, and it's their changes between members that test them. The runs have a frozen core, and on our test molecules r²SCAN's 2p shifts of Al, Si, P and S were on average 6 to 7% larger than all-electron PySCF's, by up to 0.6 eV, and some metals' were off by as large a share or more. A small shift whose initial- and final-state parts nearly cancel can be off by a larger one. A member with unlike atoms of an element gives the sort that its note names. Unless the quantity names an element, that atom can be of another element from one member to the next, as the one that binds comes first. Outside metals each face has its own zero, its vacuum level, so a change of binding energy between faces includes that of their potentials, and spectra wouldn't show it as it stands. Members can differ in their site and coverage, and their own records have the known errors."], "members": [{"member": "bare Mo(110)", "note": "3d5/2 of surface Mo bonded to 2 H and 10 Mo", "r²SCAN": -0.34, "RPBE": -0.34, "PBEsol": -0.34}, {"member": "bare Ru(0001)", "note": "3d5/2 of surface Ru bonded to 2 H and 9 Ru; its own record has a doubt", "r²SCAN": -0.2, "RPBE": -0.2, "PBEsol": -0.21}, {"member": "bare Rh(111)", "note": "3d5/2 of surface Rh bonded to 2 H and 9 Rh; its own record has a doubt", "r²SCAN": 0.19, "RPBE": 0.14, "PBEsol": 0.1}, {"member": "bare W(110)", "note": "4f7/2 of surface W bonded to 2 H and 10 W; its own record has a doubt; its sort is unchecked against measurements", "r²SCAN": -0.41, "RPBE": -0.37, "PBEsol": -0.38}], "agreement": {"margin": 0.1, "all methods": {"on_each_member's_sign": {"agree": 3, "disagree": 0, "too_close_to_tell": 1}, "on_each_pair's_order": {"agree": 5, "disagree": 0, "too_close_to_tell": 1}}, "RPBE against r²SCAN": {"on_each_member's_sign": {"agree": 4, "disagree": 0}, "on_each_pair's_order": {"agree": 5, "disagree": 0, "too_close_to_tell": 1}, "mean_difference": -0.0025, "mean_absolute_difference_as_percent_of_the_mean_size": 7.9, "mean_absolute_difference_in_changes_between_members_as_percent_of_their_mean_size": 13.9}, "PBEsol against r²SCAN": {"on_each_member's_sign": {"agree": 3, "disagree": 0, "too_close_to_tell": 1}, "on_each_pair's_order": {"agree": 5, "disagree": 0, "too_close_to_tell": 1}, "mean_difference": -0.0175, "mean_absolute_difference_as_percent_of_the_mean_size": 11.4, "mean_absolute_difference_in_changes_between_members_as_percent_of_their_mean_size": 19.1}}}]}